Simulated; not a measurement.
{"formula": "Cs2Li2TiO4", "space_group": "P-1", "property": "infrared spectrum", "method": {"name": "r²SCAN, from the harmonic vibrations at Γ and the Born charges", "program": "dft", "known_error": "In our tests of r²SCAN on 200 measured infrared and Raman lines of 41 crystals, half of the frequencies were within 1.6% and nine in ten within 7%, soft ones worst, but no intensity was compared with a measurement."}, "notes": ["By symmetry, the optical modes are 27Ag, seen in Raman spectra alone; and 24Au, seen in infrared spectra alone.", "Only a few kinds of bond are examined in naming a mode's motion, so it may also stretch others.", "The lines are at their harmonic, transverse frequencies. Stability away from Γ wasn't calculated. Intensities are areas, averaged over directions and for a mole of the formula as it's written. A relative one has the largest as 100, and is null where symmetry forbids the line. Only the main shares of the kinetic energy are given.", "The remaining notes are on the crystal's structure and ground state.", "In a wide-gap oxide of Ti, V, Nb, Ta, Mo or W, the gap in r²SCAN is typically 0 to 15% below the measured edge of absorption, by our tests."], "caution": "Some of these results are doubtful; see the notes after them.", "structure": {"cell": {"a": 5.795, "b": 5.903, "c": 9.387, "alpha": 83.46, "beta": 74.31, "gamma": 86.66}, "sites": [["Cs", "2i", 0.0308, 0.1474, 0.2831], ["Cs", "2i", 0.2831, 0.7262, 0.0147], ["Li", "2i", 0.1932, 0.5846, 0.4248], ["Li", "2i", 0.4299, 0.1793, 0.4402], ["Ti", "2i", 0.36, 0.3189, 0.7099], ["O", "2i", 0.13, 0.3619, 0.6047], ["O", "2i", 0.2389, 0.2047, 0.8987], ["O", "2i", 0.4038, 0.8626, 0.4021], ["O", "2i", 0.4767, 0.4265, 0.291]], "relaxed_in": "r²SCAN", "starting_structure": "a calculated one from the Materials Project"}, "values": {"infrared_active_lines": 24, "strongest_line_cm-1": 671, "its_intensity_km_per_mol": 974, "total_intensity_km_per_mol": 4818, "highest_polar_longitudinal_frequency_cm-1": 800, "lines": [{"frequency_cm-1": 49, "symmetry": "Ag", "relative_intensity": null, "raman_active": true, "kinetic_energy": "Cs 93%"}, {"frequency_cm-1": 51, "symmetry": "Ag", "relative_intensity": null, "raman_active": true, "kinetic_energy": "Cs 97%"}, {"frequency_cm-1": 55, "symmetry": "Au", "relative_intensity": 1, "raman_active": false, "kinetic_energy": "Cs 92%"}, {"frequency_cm-1": 59, "symmetry": "Ag", "relative_intensity": null, "raman_active": true, "kinetic_energy": "Cs 99%"}, {"frequency_cm-1": 67, "symmetry": "Au", "relative_intensity": 5, "raman_active": false, "kinetic_energy": "Cs 65%, O 20%"}, {"frequency_cm-1": 68, "symmetry": "Ag", "relative_intensity": null, "raman_active": true, "kinetic_energy": "Cs 97%"}, {"frequency_cm-1": 71, "symmetry": "Au", "relative_intensity": 1, "raman_active": false, "kinetic_energy": "Cs 86%"}, {"frequency_cm-1": 80, "symmetry": "Ag", "relative_intensity": null, "raman_active": true, "kinetic_energy": "Cs 92%"}, {"frequency_cm-1": 91, "symmetry": "Au", "relative_intensity": 6, "raman_active": false, "kinetic_energy": "Cs 69%, O 19%"}, {"frequency_cm-1": 97, "symmetry": "Au", "relative_intensity": 10, "raman_active": false, "kinetic_energy": "Cs 36%, O 36%, Ti 21%", "motion": "shifts TiO₄ groups"}, {"frequency_cm-1": 104, "symmetry": "Au", "relative_intensity": 10, "raman_active": false, "kinetic_energy": "Cs 36%, O 36%, Ti 22%"}, {"frequency_cm-1": 106, "symmetry": "Ag", "relative_intensity": null, "raman_active": true, "kinetic_energy": "Cs 68%, O 21%"}, {"frequency_cm-1": 116, "symmetry": "Ag", "relative_intensity": null, "raman_active": true, "kinetic_energy": "O 56%, Cs 22%, Ti 21%"}, {"frequency_cm-1": 133, "symmetry": "Ag", "relative_intensity": null, "raman_active": true, "kinetic_energy": "O 49%, Ti 28%, Cs 20%", "motion": "shifts TiO₄ groups"}, {"frequency_cm-1": 155, "symmetry": "Ag", "relative_intensity": null, "raman_active": true, "kinetic_energy": "O 54%, Ti 35%", "motion": "shifts TiO₄ groups"}, {"frequency_cm-1": 158, "symmetry": "Au", "relative_intensity": 1, "raman_active": false, "kinetic_energy": "O 86%", "motion": "turns TiO₄ groups"}, {"frequency_cm-1": 165, "symmetry": "Ag", "relative_intensity": null, "raman_active": true, "kinetic_energy": "O 74%"}, {"frequency_cm-1": 178, "symmetry": "Ag", "relative_intensity": null, "raman_active": true, "kinetic_energy": "O 88%", "motion": "turns TiO₄ groups"}, {"frequency_cm-1": 184, "symmetry": "Au", "relative_intensity": 4, "raman_active": false, "kinetic_energy": "O 90%", "motion": "turns TiO₄ groups"}, {"frequency_cm-1": 191, "symmetry": "Au", "relative_intensity": 2, "raman_active": false, "kinetic_energy": "O 91%", "motion": "turns TiO₄ groups"}, {"frequency_cm-1": 221, "symmetry": "Ag", "relative_intensity": null, "raman_active": true, "kinetic_energy": "O 74%, Ti 24%"}, {"frequency_cm-1": 249, "symmetry": "Au", "relative_intensity": 12, "raman_active": false, "kinetic_energy": "O 48%, Li 48%"}, {"frequency_cm-1": 269, "symmetry": "Ag", "relative_intensity": null, "raman_active": true, "kinetic_energy": "Li 48%, O 42%"}, {"frequency_cm-1": 286, "symmetry": "Au", "relative_intensity": 0, "raman_active": false, "kinetic_energy": "O 58%, Ti 23%, Li 19%", "motion": "bends TiO₄ groups"}, {"frequency_cm-1": 301, "symmetry": "Ag", "relative_intensity": null, "raman_active": true, "kinetic_energy": "O 74%, Li 18%", "motion": "bends TiO₄ groups"}, {"frequency_cm-1": 304, "symmetry": "Ag", "relative_intensity": null, "raman_active": true, "kinetic_energy": "O 87%", "motion": "bends TiO₄ groups"}, {"frequency_cm-1": 317, "symmetry": "Au", "relative_intensity": 4, "raman_active": false, "kinetic_energy": "O 76%", "motion": "bends TiO₄ groups"}, {"frequency_cm-1": 319, "symmetry": "Ag", "relative_intensity": null, "raman_active": true, "kinetic_energy": "O 67%, Li 28%", "motion": "bends TiO₄ groups"}, {"frequency_cm-1": 335, "symmetry": "Au", "relative_intensity": 3, "raman_active": false, "kinetic_energy": "O 70%, Li 18%", "motion": "bends TiO₄ groups"}, {"frequency_cm-1": 352, "symmetry": "Au", "relative_intensity": 11, "raman_active": false, "kinetic_energy": "O 59%, Li 36%"}, {"frequency_cm-1": 352, "symmetry": "Ag", "relative_intensity": null, "raman_active": true, "kinetic_energy": "Li 81%"}, {"frequency_cm-1": 372, "symmetry": "Ag", "relative_intensity": null, "raman_active": true, "kinetic_energy": "Li 63%, O 36%"}, {"frequency_cm-1": 376, "symmetry": "Au", "relative_intensity": 15, "raman_active": false, "kinetic_energy": "O 55%, Li 33%", "motion": "bends TiO₄ groups"}, {"frequency_cm-1": 391, "symmetry": "Ag", "relative_intensity": null, "raman_active": true, "kinetic_energy": "O 74%, Li 15%", "motion": "bends TiO₄ groups"}, {"frequency_cm-1": 403, "symmetry": "Au", "relative_intensity": 4, "raman_active": false, "kinetic_energy": "Li 56%, O 39%"}, {"frequency_cm-1": 420, "symmetry": "Ag", "relative_intensity": null, "raman_active": true, "kinetic_energy": "O 55%, Li 40%"}, {"frequency_cm-1": 435, "symmetry": "Au", "relative_intensity": 19, "raman_active": false, "kinetic_energy": "Li 81%, O 18%"}, {"frequency_cm-1": 451, "symmetry": "Ag", "relative_intensity": null, "raman_active": true, "kinetic_energy": "Li 81%, O 17%"}, {"frequency_cm-1": 475, "symmetry": "Au", "relative_intensity": 25, "raman_active": false, "kinetic_energy": "Li 80%, O 16%"}, {"frequency_cm-1": 486, "symmetry": "Au", "relative_intensity": 20, "raman_active": false, "kinetic_energy": "Li 79%, O 19%"}, {"frequency_cm-1": 534, "symmetry": "Ag", "relative_intensity": null, "raman_active": true, "kinetic_energy": "Li 86%"}, {"frequency_cm-1": 537, "symmetry": "Au", "relative_intensity": 45, "raman_active": false, "kinetic_energy": "Li 77%, O 23%"}, {"frequency_cm-1": 576, "symmetry": "Ag", "relative_intensity": null, "raman_active": true, "kinetic_energy": "Li 82%, O 15%"}, {"frequency_cm-1": 648, "symmetry": "Au", "relative_intensity": 95, "raman_active": false, "kinetic_energy": "O 61%, Ti 34%", "motion": "stretches Ti–O antisymmetrically"}, {"frequency_cm-1": 671, "symmetry": "Au", "relative_intensity": 100, "raman_active": false, "kinetic_energy": "O 66%, Ti 32%", "motion": "stretches Ti–O antisymmetrically"}, {"frequency_cm-1": 677, "symmetry": "Ag", "relative_intensity": null, "raman_active": true, "kinetic_energy": "O 59%, Ti 30%", "motion": "stretches Ti–O antisymmetrically"}, {"frequency_cm-1": 697, "symmetry": "Ag", "relative_intensity": null, "raman_active": true, "kinetic_energy": "O 60%, Ti 33%", "motion": "stretches Ti–O antisymmetrically"}, {"frequency_cm-1": 716, "symmetry": "Au", "relative_intensity": 94, "raman_active": false, "kinetic_energy": "O 64%, Ti 34%", "motion": "stretches Ti–O antisymmetrically"}, {"frequency_cm-1": 734, "symmetry": "Ag", "relative_intensity": null, "raman_active": true, "kinetic_energy": "O 91%", "motion": "stretches Ti–O"}, {"frequency_cm-1": 762, "symmetry": "Au", "relative_intensity": 7, "raman_active": false, "kinetic_energy": "O 87%", "motion": "stretches Ti–O"}, {"frequency_cm-1": 774, "symmetry": "Ag", "relative_intensity": null, "raman_active": true, "kinetic_energy": "O 70%, Ti 29%", "motion": "stretches Ti–O antisymmetrically"}]}, "ground_state": {"method": "r²SCAN", "program": "dft", "energy_above_hull_meV_per_atom": 0, "magnetic_order": "none"}, "notes_on_the_results": {"notes": ["The second strongest line, at 648 cm⁻¹, is 95% as strong as the strongest, so a small error could make them change places.", "The Born charges, as means over directions and each element's atoms, are 1.37 for Cs, 1.03 for Li, 3.05 for Ti and −1.96 for O. A line's dipole needn't follow from the mean Born charges, since their principal values run from 0.74 to 1.25 for Li and from −3.14 to −1.36 for O."]}, "run_times": {"this_property": ["r²SCAN DFPT Γ-point phonons, permittivity and Born charges with their ground state (18 atoms, 36 k-points, further k-points of its own for the field's response): 99 s on 4 vCPUs (AMD EPYC 9R45)."]}}